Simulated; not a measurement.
{"formula": "Ca2AlRhO5", "space_group": "Cmc2_1", "property": "Raman spectrum", "method": {"name": "harmonic modes at Γ, from force constants, Born charges and Raman tensors by perturbation theory in r²SCAN, with Placzek's formula for a powder's areas at 532 nm and 300 K, off resonance", "program": "The DFT code, with our own scripts for the modes, their symmetries and their areas", "known_error": "In our tests on 40 insulators, half of 110 measured Raman lines were met within 1.4%, and nine in ten within 7%; the line of largest area was the one that is measured strongest in 8 of 10 crystals (whose spectra we took from memory), and no efficiency was set against a measured one."}, "notes": ["Strongest means of largest area. Widths aren't calculated, and a narrow line may stand taller.", "Only a few kinds of bond are examined in naming a mode's motion, so it may also stretch others.", "Stability away from Γ wasn't calculated.", "The remaining notes are on the crystal's structure and ground state.", "In our tests on compounds of Rh, Ir, Pd, Pt or Au with oxygen or a halogen, the gap in r²SCAN was typically 30 to 50% narrower than HSE06's, which may itself be too wide."], "caution": "Some of these results are doubtful; see the notes after them.", "values": {"lines_allowed_by_symmetry": 51, "strongest_line_cm-1": 651, "strongest_line_percent_of_area": 28, "strongest_line_efficiency_1e-9_per_cm_per_sr": 380, "total_efficiency_1e-9_per_cm_per_sr": 1400, "lines": [{"frequency_cm-1": 79, "symmetry": "A2", "area_percent_of_strongest": 4, "kinetic_energy_and_motion": "Rh 44%, O 28%, Ca 25%"}, {"frequency_cm-1": 95, "symmetry": "A1", "area_percent_of_strongest": 7, "kinetic_energy_and_motion": "Rh 35%, O 27%, Ca 21%"}, {"frequency_cm-1": 125, "symmetry": "A1", "area_percent_of_strongest": 6, "kinetic_energy_and_motion": "Ca 37%, Rh 32%, O 23%"}, {"frequency_cm-1": 127, "symmetry": "A2", "area_percent_of_strongest": "<1", "kinetic_energy_and_motion": "Ca 60%, Rh 18%, O 17%"}, {"frequency_cm-1": 138, "symmetry": "B2", "area_percent_of_strongest": 1, "kinetic_energy_and_motion": "Rh 71%, O 21%"}, {"frequency_cm-1": 139, "symmetry": "B1", "area_percent_of_strongest": "<1", "kinetic_energy_and_motion": "Ca 49%, Rh 29%, O 21%"}, {"frequency_cm-1": 151, "symmetry": "A1", "area_percent_of_strongest": 1, "kinetic_energy_and_motion": "Ca 69%, O 22%"}, {"frequency_cm-1": 159, "symmetry": "B1", "area_percent_of_strongest": 2, "kinetic_energy_and_motion": "Ca 92%"}, {"frequency_cm-1": 161, "symmetry": "A2", "area_percent_of_strongest": "<1", "kinetic_energy_and_motion": "Ca 87%"}, {"frequency_cm-1": 180, "symmetry": "B2", "area_percent_of_strongest": 1, "kinetic_energy_and_motion": "Ca 81%"}, {"frequency_cm-1": 209, "symmetry": "A1", "area_percent_of_strongest": 2, "kinetic_energy_and_motion": "Ca 70%, Rh 16%"}, {"frequency_cm-1": 221, "symmetry": "B2", "area_percent_of_strongest": "<1", "kinetic_energy_and_motion": "Ca 55%, Rh 26%, O 18%"}, {"frequency_cm-1": 245, "symmetry": "B2", "area_percent_of_strongest": "<1", "kinetic_energy_and_motion": "Ca 85%"}, {"frequency_cm-1": 254, "symmetry": "B2", "area_percent_of_strongest": "<1", "kinetic_energy_and_motion": "Ca 46%, Al 27%, O 24%"}, {"frequency_cm-1": 272, "symmetry": "A2", "area_percent_of_strongest": "<1", "kinetic_energy_and_motion": "O 49%, Al 36%"}, {"frequency_cm-1": 278, "symmetry": "B1", "area_percent_of_strongest": 2, "kinetic_energy_and_motion": "Al 39%, O 37%, Ca 19%"}, {"frequency_cm-1": 282, "symmetry": "A1", "area_percent_of_strongest": 2, "kinetic_energy_and_motion": "O 59%, Ca 16%, Al 15%"}, {"frequency_cm-1": 290, "symmetry": "B1", "area_percent_of_strongest": "<1", "kinetic_energy_and_motion": "O 92%"}, {"frequency_cm-1": 293, "symmetry": "B2", "area_percent_of_strongest": 1, "kinetic_energy_and_motion": "Al 38%, O 30%, Ca 30%"}, {"frequency_cm-1": 294, "symmetry": "A1", "area_percent_of_strongest": 4, "kinetic_energy_and_motion": "O 65%, Ca 27%"}, {"frequency_cm-1": 305, "symmetry": "A2", "area_percent_of_strongest": 3, "kinetic_energy_and_motion": "O 75%, Ca 19%"}, {"frequency_cm-1": 320, "symmetry": "A1", "area_percent_of_strongest": 3, "kinetic_energy_and_motion": "Ca 72%, O 22%"}, {"frequency_cm-1": 332, "symmetry": "B2", "area_percent_of_strongest": "<1", "kinetic_energy_and_motion": "O 78%, Ca 16%"}, {"frequency_cm-1": 345, "symmetry": "A2", "area_percent_of_strongest": 1, "kinetic_energy_and_motion": "O 76%, Al 16%"}, {"frequency_cm-1": 350, "symmetry": "B2", "area_percent_of_strongest": "<1", "kinetic_energy_and_motion": "O 39%, Al 37%"}, {"frequency_cm-1": 353, "symmetry": "B1", "area_percent_of_strongest": 2, "kinetic_energy_and_motion": "O 73%, Al 17%"}, {"frequency_cm-1": 370, "symmetry": "A1", "area_percent_of_strongest": 22, "kinetic_energy_and_motion": "Al 58%, Ca 23%"}, {"frequency_cm-1": 384, "symmetry": "A1", "area_percent_of_strongest": 23, "kinetic_energy_and_motion": "O 61%, Ca 25%"}, {"frequency_cm-1": 393, "symmetry": "B2", "area_percent_of_strongest": 4, "kinetic_energy_and_motion": "O 78%"}, {"frequency_cm-1": 436, "symmetry": "B2", "area_percent_of_strongest": 2, "kinetic_energy_and_motion": "O 75%, Ca 15%"}, {"frequency_cm-1": 438, "symmetry": "A1", "area_percent_of_strongest": 3, "kinetic_energy_and_motion": "O 89%"}, {"frequency_cm-1": 447, "symmetry": "B2", "area_percent_of_strongest": 1, "kinetic_energy_and_motion": "O 85%"}, {"frequency_cm-1": 453, "symmetry": "A1", "area_percent_of_strongest": 5, "kinetic_energy_and_motion": "O 74%"}, {"frequency_cm-1": 455, "symmetry": "B1", "area_percent_of_strongest": 1, "kinetic_energy_and_motion": "O 79%, Rh 20%"}, {"frequency_cm-1": 474, "symmetry": "A2", "area_percent_of_strongest": "<1", "kinetic_energy_and_motion": "O 81%, Rh 18%"}, {"frequency_cm-1": 479, "symmetry": "A1", "area_percent_of_strongest": 27, "kinetic_energy_and_motion": "O 84%"}, {"frequency_cm-1": 489, "symmetry": "A2", "area_percent_of_strongest": 1, "kinetic_energy_and_motion": "O 98%"}, {"frequency_cm-1": 499, "symmetry": "B1", "area_percent_of_strongest": 57, "kinetic_energy_and_motion": "O 98%"}, {"frequency_cm-1": 501, "symmetry": "B2", "area_percent_of_strongest": 5, "kinetic_energy_and_motion": "O 87%"}, {"frequency_cm-1": 514, "symmetry": "B2", "area_percent_of_strongest": "<1", "kinetic_energy_and_motion": "O 87%"}, {"frequency_cm-1": 516, "symmetry": "A1", "area_percent_of_strongest": 8, "kinetic_energy_and_motion": "O 95%"}, {"frequency_cm-1": 535, "symmetry": "A1", "area_percent_of_strongest": 20, "kinetic_energy_and_motion": "O 90%"}, {"frequency_cm-1": 548, "symmetry": "B2", "area_percent_of_strongest": 3, "kinetic_energy_and_motion": "O 90%"}, {"frequency_cm-1": 554, "symmetry": "A1", "area_percent_of_strongest": 3, "kinetic_energy_and_motion": "O 81%, Al 15%"}, {"frequency_cm-1": 581, "symmetry": "B2", "area_percent_of_strongest": "<1", "kinetic_energy_and_motion": "O 83%"}, {"frequency_cm-1": 651, "symmetry": "A1", "area_percent_of_strongest": 100, "kinetic_energy_and_motion": "O 97%"}, {"frequency_cm-1": 651, "symmetry": "B2", "area_percent_of_strongest": 26, "kinetic_energy_and_motion": "O 97%"}, {"frequency_cm-1": 711, "symmetry": "A2", "area_percent_of_strongest": 3, "kinetic_energy_and_motion": "O 69%, Al 31%; stretches Al–O"}, {"frequency_cm-1": 711, "symmetry": "B1", "area_percent_of_strongest": "<1", "kinetic_energy_and_motion": "O 69%, Al 31%; stretches Al–O"}, {"frequency_cm-1": 731, "symmetry": "A1", "area_percent_of_strongest": "<1", "kinetic_energy_and_motion": "O 62%, Al 38%; stretches Al–O"}, {"frequency_cm-1": 798, "symmetry": "B2", "area_percent_of_strongest": "<1", "kinetic_energy_and_motion": "O 58%, Al 41%; stretches Al–O"}], "optical_modes_by_where_symmetry_allows_them": {"Raman": "9A2", "Raman and infrared": "17A1 + 8B1 + 17B2"}, "mean_electronic_permittivity": 4.7}, "structure": {"cell": {"a": 3.201, "b": 12.64, "c": 10.121}, "sites": [["Ca", "4a", 0, 0.0968, 0], ["Ca", "4a", 0, 0.1476, 0.3717], ["Al", "4a", 0, 0.47, 0.2252], ["Rh", "4a", 0, 0.2164, 0.6502], ["O", "4a", 0, 0.0559, 0.6457], ["O", "4a", 0, 0.2743, 0.0187], ["O", "4a", 0, 0.3163, 0.2735], ["O", "4a", 0, 0.3845, 0.6722], ["O", "4a", 0, 0.4938, 0.8929]], "relaxed_in": "r²SCAN", "starting_structure": "a calculated one from the Alexandria database"}, "ground_state": {"method": "r²SCAN", "program": "dft", "energy_above_hull_meV_per_atom": 33, "magnetic_order": "none"}, "notes_on_the_results": {"notes": ["A spectrum might not resolve the strongest and the line at 651.2 cm⁻¹. As one line, they would have an efficiency of 483 × 10⁻⁹ per cm and steradian, but only vibrations that symmetry makes equal count as one line here.", "In the vibration at 651 cm⁻¹, with the largest move of an atom taken as 0.1 Å, the first-order changes of length include −0.01 to +0.09 Å for Al–O (1.76 to 2.00 Å long, and changing most at 1.92), −0.10 to −0.01 Å for Rh–O (2.03 to 2.14 Å long, and changing most at 2.03) and −0.02 to +0.07 Å for Ca–O (2.25 to 2.61 Å long, and changing most at 2.43).", "For the three strongest lines, the sites with at least 15% of the kinetic energy are: O1 (53%) and O4 (40%) in the A1 line at 651 cm⁻¹; O3 (51%) and O2 (47%) in the B1 line at 499 cm⁻¹; O2 (60%) and O3 (19%) in the A1 line at 479 cm⁻¹. An element's sites are numbered in the structure's order.", "With a least direct gap of only 2.01 eV in r²SCAN, the Raman strengths are rough, and in our test a gap of 1.2 eV gave ZnO the wrong strongest line. They grow fast as a gap narrows, so any error in the gap shows in them, and a laser of 2.33 eV that is near the real gap, or above it, gives other strengths, by resonance.", "Polar modes are given at their transverse frequencies, with only the Raman area that is scattered within about 15 cm⁻¹ of those. Their longitudinal and oblique waves scatter at other frequencies, up to 803 cm⁻¹, and are left out of the lines, the total and the shares."]}, "run_times": {"this_property": ["r²SCAN DFPT Γ-point phonons, permittivity and Born charges with their ground state (18 atoms, 96 k-points, further k-points of its own for the field's response): 38 s on 16 vCPUs (AMD EPYC).", "r²SCAN DFPT Raman tensors and χ⁽²⁾ with their ground state (18 atoms, 147 k-points, further k-points of its own for the field's response): 76 s on 16 vCPUs (AMD EPYC).", "Together these used 30 vCPU-minutes."]}}